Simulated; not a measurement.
{"formula": "Ag3(CO3)2", "space_group": "P-1", "property": "a calculation that gave no result", "of": {"calculation": "magnetocrystalline anisotropy", "settings": {"functional": "r2SCAN", "self-consistent": false}}, "method": {"name": "magnetocrystalline anisotropy, for the crystal as relaxed in r²SCAN+rVV10", "program": "dft"}, "notes": ["The remaining notes are on the crystal's structure and ground state.", "r²SCAN+rVV10 can choose the wrong magnetic order, or give one to a crystal that really has none."], "caution": "The crystal's structure or ground state is in some doubt; see the notes after the results.", "structure": {"cell": {"a": 3.223, "b": 4.593, "c": 9.39, "alpha": 92.77, "beta": 92.88, "gamma": 91.78}, "sites": [["Ag", "1a", 0, 0, 0], ["Ag", "2i", 0.2348, 0.2025, 0.5798], ["C", "2i", 0.2039, 0.2629, 0.2465], ["O", "2i", 0.0063, 0.01, 0.2386], ["O", "2i", 0.293, 0.3714, 0.1301], ["O", "2i", 0.3039, 0.3918, 0.3683]], "relaxed_in": "r²SCAN+rVV10", "starting_structure": "a calculated one from the Alexandria database"}, "ground_state": {"method": "r²SCAN+rVV10", "program": "dft", "energy_above_hull_meV_per_atom": 25, "magnetic_order": "antiferromagnetic"}, "notes_on_the_results": {"notes": ["The anisotropy is not settled, since second variation couldn't be solved, and self-consistent runs alone aren't made for an order of so low a symmetry. The finest k-mesh has 72 points, with a smearing of 0.05 eV.", "The remaining notes are on the crystal's structure and ground state.", "The crystal's relaxation began in space group C2/m with 11 atoms in the primitive cell, and didn't keep that symmetry.", "Against the structure on which the magnetic orders were first compared, the lowest one's relaxation strains the crystal by up to 24.7% and shifts atoms by up to 0.90 Å.", "In r²SCAN+rVV10, a gap as narrow as this crystal's is often half the real one, or less."]}, "run_times": {"this_calculation": ["r²SCAN single point with force-theorem magnetic anisotropy, stopped by an error (22 atoms, 72 k-points, spin-polarised): 76 s on 16 vCPUs (AMD EPYC).", "r²SCAN single point (22 atoms, 72 k-points, spin-polarised): 41 s on 16 vCPUs (AMD EPYC).", "pymatgen, Ewald sums of magnetic dipoles: 1 s on 4 vCPUs (AMD EPYC).", "Together these used 31 vCPU-minutes."]}}